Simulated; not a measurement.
{"formula": "Li15Si4", "space_group": "I-43d", "property": "relaxed structure and formation energy", "method": {"name": "r²SCAN", "program": "dft", "known_error": "On alloys and other crystals with few anions or none in our tests, it missed measured formation enthalpies by 0.05 eV per atom and volumes by 1.5% on average. Its competing phases and elements may have used one too. Put on one zero, their energies agreed within 0.13 meV per atom in nine of ten, but about one magnetic run in fifty ended in another state."}, "notes": ["A learned potential took the relaxation's first steps, and DFT finished it. No distortion of lower symmetry was looked for, except any that an order of spins or orbitals brings, so the crystal may be unstable against one.", "The hull is built from a list of measured and predicted phases of these elements, in the same method. Most of those were relaxed by a learned potential and then loosely by DFT, which in a few left the potential's cell as it was.", "The states at the Fermi level are averaged over about 0.1 eV.", "A label such as Li1 counts that element's sites, in the structure's order.", "The formation energy is relative to bcc Li and diamond Si.", "Our list of phases has no other structure of this formula, so none was compared."], "structure": {"cell": {"a": 10.622}, "sites": [["Li", "12a", 0.375, 0, 0.25], ["Li", "48e", 0.0367, 0.3761, 0.1529], ["Si", "16c", 0.2082, 0.2082, 0.2082]], "relaxed_in": "r²SCAN", "before_relaxation": {"source": "a measured one from the Crystallography Open Database", "space_group": "I-43d", "cell": {"a": 10.687}, "sites": [["Li", "12a", 0.375, 0, 0.25], ["Li", "48e", 0.0381, 0.3744, 0.1497], ["Si", "16c", 0.2077, 0.2077, 0.2077]]}}, "values": {"formation_energy_eV_per_atom": -0.25, "energy_above_hull_meV_per_atom": 1, "cohesive_energy_eV_per_atom": 2.48, "band_gap_eV": 0.0, "states_at_fermi_level_per_eV_per_atom": 0.33, "unenhanced_sommerfeld_coefficient_mJ_per_K2_per_mol_of_atoms": 0.78, "density_g_per_cm3": 1.2, "volume_Å3_per_atom": 15.77, "magnetic_order": "none", "dimensions_of_bonding": 3, "is_polar": false, "nearest_neighbours_Å": {"Li–Si": 2.62, "Li–Li": 2.66}, "neighbours": {"Li1": "8 Li (4 at 2.74 and 4 at 2.79 Å) and 4 Si at 2.87 Å [distorted cuboctahedron]", "Li2": "3 Si (1 at 2.62, 1 at 2.72 and 1 at 2.81 Å) and 10 Li at 2.66 to 3.34 Å", "Si": "12 Li at 2.62 to 2.87 Å [distorted anticuboctahedron]"}, "lowest_mixture_of_other_formulas": [{"formula": "Li21Si5", "space_group": "F-43m", "share_of_atoms": 0.576, "formation_energy_eV_per_atom": -0.238, "structure_is_from": "the Materials Project"}, {"formula": "Li13Si4", "space_group": "Pbam", "share_of_atoms": 0.424, "formation_energy_eV_per_atom": -0.268, "structure_is_from": "the Materials Project"}], "energy_above_that_mixture_meV_per_atom": 1}, "measured": ["Measured at 298 K: a = 10.687 Å (Zeilinger et al., Chemistry of Materials, 2013; COD 4001837). The relaxed volume is 1.8% smaller. In the measured cell, the relaxed fractional coordinates put every atom within 0.05 Å of its measured place.", "The measured enthalpy of formation is −0.238 eV per atom, by scanning calorimetry of its transformation, taken here to be of the form with space group I-43d (Taubert, thesis, 2017).", "The measured standard entropy is 21.14 J/(K·mol of atoms), at 298 K, from the measured heat capacity (Taubert, thesis, 2017).", "A measured enthalpy of formation is usually for about 298 K, and from the elements in their standard states. It includes zero-point motion and the heat that the compound and its elements take up from 0 K, which a calculated formation energy leaves out.", "Measured: density 1.179 g/cm³.", "Measured: formation enthalpy -436 kJ/mol (by scanning calorimetry of its transformation).", "Measured: formation enthalpy -0.2384 eV/atom (powder, 298 K).", "Measured: formation enthalpy -437 kJ/mol (powder, 298 K).", "Measured: volume 16.06 Å³/atom (298 K, diffraction).", "Measured: volume 15.81 Å³/atom (123 K, diffraction)."], "notes_on_the_results": {"notes": ["The relaxed crystal is itself among the listed phases, one from the Materials Project, and the Materials Project or the COD lists a sample in its space group.", "No lower state came from starting with parallel or opposed spins."]}, "run_times": {"relaxation_and_ground_state": ["The learned potential PET-MAD, first guess at the structure, which DFT may not use (38 atoms): 18 s on 4 vCPUs (AMD EPYC).", "r²SCAN single point, 2 runs (38 atoms): 12 s (4×4×4 k-mesh, light settings) and 35 s (3×3×3 k-mesh, spin-polarised) on 4 vCPUs (AMD EPYC).", "r²SCAN single point, 7 runs: from 9 s to 20 s (both of those: 38 atoms, 4×4×4 k-mesh, spin-polarised, light settings) on 16 vCPUs (AMD EPYC), summing to 1.8 min.", "r²SCAN relaxation (38 atoms, 4×4×4 k-mesh, 5 steps): 14 s on 16 vCPUs (AMD EPYC).", "r²SCAN single point with band energies, 2 runs (38 atoms, 5×5×5 k-mesh, bands at 32 k-points): 16 to 19 s each on 16 vCPUs (AMD EPYC).", "Together these used 46 vCPU-minutes."]}}